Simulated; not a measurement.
{"formula": "CH3O4PZn", "space_group": "R-3", "property": "band gap", "method": {"name": "HSE06, without phonons or spin–orbit coupling, but for the values that name the coupling", "program": "dft"}, "notes": ["HSE06's band edges were sought on its k-mesh, at points where the ground state's bands lie at or near their edges, and where its own levels pointed to a narrower gap. So a place that symmetry doesn't fix is usually taken from those bands, and is only rough.", "Coordinates of k are in the reciprocal axes of the conventional cell."], "structure": {"cell": {"a": 15.887, "c": 7.664}, "sites": [["Zn", "18f", 0.011, 0.2726, 0.2123], ["H", "18f", 0.014, 0.8681, 0.2256], ["H", "18f", 0.0412, 0.9369, 0.6486], ["H", "18f", 0.1077, 0.8823, 0.9487], ["C", "18f", 0.0601, 0.1599, 0.727], ["P", "18f", 0.0658, 0.4949, 0.2576], ["O", "18f", 0.0017, 0.4625, 0.7077], ["O", "18f", 0.0155, 0.3897, 0.3266], ["O", "18f", 0.055, 0.8742, 0.8705], ["O", "18f", 0.072, 0.2358, 0.4031]], "relaxed_in": "r²SCAN+rVV10", "starting_structure": "a measured one from the Crystallography Open Database"}, "values": {"band_gap_eV": 6.8, "gap_type": "indirect", "valence_top_at": "near k = (0.08, 0.92, 0.1)", "conduction_bottom_at": "Γ", "least_direct_gap_eV": 6.88, "least_direct_gap_at": "Γ", "band_gap_with_spin_orbit_eV": 6.8}, "ground_state": {"method": "r²SCAN+rVV10", "program": "dft", "energy_above_hull_meV_per_atom": 126, "band_gap_eV": 5.43, "magnetic_order": "none"}, "notes_on_the_results": {"notes": ["Spin–orbit coupling doesn't change the gap in r²SCAN on this structure, and so is taken not to change HSE06's."], "on_the_method": {"known_error": "In our tests on 19 crystals other than halides to which it gave over 6 eV, HSE06 missed the measured gap, mostly an edge of absorption, by 0.65 eV on average, and was usually too narrow."}}, "run_times": {"this_property": ["HSE06 single point with band energies (60 atoms, 3×3×3 k-mesh, bands at 5 k-points): 66 s on 16 vCPUs (AMD EPYC).", "r²SCAN single point, 2 runs (60 atoms): 11 s (3×3×3 k-mesh) and 13 s (80 k-points) on 16 vCPUs.", "r²SCAN single point with band energies, 2 runs (60 atoms, 3×3×3 k-mesh): 10 s (bands at 22 k-points) and 16 s (bands at 33 k-points) on 16 vCPUs (AMD EPYC).", "r²SCAN+SOC single point with band energies (60 atoms, 3×3×3 k-mesh, with a search for the band edges over many further k-points): 20 s on 16 vCPUs (AMD EPYC).", "Together these used 36 vCPU-minutes.", "Of these, the runs added for a study of the band edges with spin–orbit coupling (methods run: r²SCAN, r²SCAN+SOC) used 19 vCPU-minutes.", "A calculation may also rest on runs that weren't added for it."]}}